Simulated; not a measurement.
{"formula": "HfMnSi", "space_group": "Pnma", "property": "surface energy and work function", "of": {"face": "(1 0 0)", "terminations": ["Hf, with Hf at 0.31 Å beneath it as cut", "Mn, with Si at 0.54 Å beneath it as cut"]}, "method": {"name": "r²SCAN on a slab", "program": "dft", "known_error": "In our r²SCAN tests on four faces of Fe and Ni, work functions were 0.25 to 1.0 eV too low, and Fe's mean surface energy matched measurement; other magnets' are untested."}, "notes": ["The slab was started in the crystal's magnetic order, and no other was tried at the face.", "The surface stress is rough: in our test on one face of a metal, it went from 0.8 to 1.9 N/m with the mesh and the thickness.", "The moments are sizes, for each element's outermost atoms, however deep those lie. Each is within a sphere whose radius is about 0.4 of its atom's shortest bond, so a change in that bond at the face changes the value by that alone.", "The cut breaks 20.6 Hf–Mn (2.98 to 3.04 Å), 17.2 Hf–Si (2.72 to 2.81 Å), 6.9 Hf–Hf (3.41 Å), 6.9 Mn–Mn (2.84 Å) and 6.9 Mn–Si (2.48 Å) bonds per nm², for the two new faces together.", "The slab's two sides differ, so its energy and stress are their means, and any pair of numbers is in the order of the terminations.", "The slab is bare and stoichiometric. A learned potential (PET-OMat) chose its cut and starting positions, from which r²SCAN relaxed it, with its middle held. A reconstruction may have been missed, and no other thickness was tried.", "The values leave out spin–orbit coupling.", "The remaining notes are on the crystal's structure and ground state.", "r²SCAN can give a metal moments that are too large, or that the real one lacks, and can choose the wrong order.", "r²SCAN's large moments on Mn made several metals' volumes over 5% too large in our tests."], "caution": "Some of these results are doubtful; see the notes after them.", "structure": {"cell": {"a": 6.454, "b": 3.815, "c": 7.617}, "sites": [["Hf", "4c", 0.0244, 0.25, 0.1767], ["Mn", "4c", 0.1464, 0.25, 0.5607], ["Si", "4c", 0.2705, 0.25, 0.8728]], "relaxed_in": "r²SCAN", "starting_structure": "a calculated one from the Materials Project", "slab": {"atoms": 24, "thickness_A": 12.9, "surface_cell": {"a": 3.82, "b": 7.62, "gamma": 90.0}}}, "values": {"mean_surface_energy_J_per_m2": 2.55, "work_function_eV": [3.86, 4.26], "mean_tensile_surface_stress_averaged_over_directions_N_per_m": 1.4, "outer_atoms_move_out_from_slab_middle_A": [{"Hf": -0.12}, {"Mn": 0.01}], "moment_within_spheres_of_topmost_atoms_μB": [{"Mn": 3.51}, {"Mn": 3.75}], "their_moment_within_spheres_in_the_crystal_μB": [{"Mn": 3.05}, {"Mn": 3.05}]}, "ground_state": {"method": "r²SCAN", "program": "dft", "energy_above_hull_meV_per_atom": 0, "magnetic_order": "antiferromagnetic"}, "notes_on_the_results": {"notes": ["The final run leaves forces of up to 0.27 eV/Å, so the slab isn't fully relaxed.", "Another cut of this face gives 2.57 J/m², as the mean of its two sides.", "The remaining notes are on the crystal's structure and ground state.", "Against the structure on which the magnetic orders were first compared, the lowest one's relaxation strains the crystal by up to 2.1% and shifts atoms by up to 0.08 Å."]}, "run_times": {"this_property": ["The learned potential PET-OMat, first guess at the structure, which DFT may not use (12 atoms): 10 s on 4 vCPUs (Intel Xeon).", "The learned potential PET-OMat, screening and relaxations of candidate slabs, 4 runs (at most 96 atoms): from 31 s (1 face) to 4.0 min (13 faces) on 16 vCPUs, summing to 6.0 min.", "r²SCAN relaxation in a fixed cell, 5 runs (spin-polarised, cell with vacuum): from 2.0 min (24 atoms, 60 k-points, 6 steps) to 38 min (48 atoms, 30 k-points, 8 steps) on 16 vCPUs (AMD EPYC), summing to 52 min.", "r²SCAN single point, 8 runs (spin-polarised): from 56 s (12 atoms, 1,215 k-points) to 5.8 min (48 atoms, 60 k-points, cell with vacuum) on 16 vCPUs (AMD EPYC), summing to 20 min.", "r²SCAN single point (12 atoms, 1,260 k-points, spin-polarised): 68 s on 16 vCPUs (AMD EPYC).", "Together these used 21 vCPU-hours.", "These runs were for 5 cuts of its faces together."]}}